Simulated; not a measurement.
{"formula": "MgIn4GeSe8", "space_group": "R3m", "property": "optical response and colour of a metal", "method": {"name": "r²SCAN+rVV10", "program": "dft", "known_error": "In our tests on 21 metals, its reflectance near 633 nm missed the measured one by 4 percentage points in the median, but by 19 to 28 in copper, TiN and AuAl₂, and in an earlier test by 38 in VN."}, "notes": ["The spectrum is that of independent particles, without local fields or spin–orbit coupling. The free electrons' damping isn't calculated, but taken as 0.1 eV. The transitions between bands are smeared by 0.1 eV, and their lifetimes, which would smooth peaks and dips, are left out.", "A reflectance is a flat surface's at normal incidence, and the colour is that of its mirror reflection in daylight. They and ε are means over polarisations. The film is free-standing and has that mean ε, and the sunlight is AM1.5G. The sphere is far smaller than the wavelength, and a value for a range is a mean over photon energy. The dip is the lowest clear local minimum from 390 to 750 nm, and its place is only rough."], "caution": "Some of these results are doubtful; see the notes after them.", "values": {"unscreened_plasma_energy_of_free_electrons_eV": null, "polarisation_of_plasmon_and_onset": "none, as they are those of the mean ε", "lowest_plasmon_eV": null, "interband_onset_eV": 1.33, "reflectance_percent": {"450 nm": 30, "550 nm": 32, "633 nm": 30, "650 nm": 30}, "permittivity_at_633_nm": {"ε1": 11, "ε2": 3.2}, "dip_in_reflectance": {"wavelength_nm": 480, "reflectance_percent": 27}, "interband_ε2": {"0.5 eV": 0.22, "0.75 eV": 0.07, "1 eV": 0.01, "1.25 eV": 0.65, "1.5 eV": 1.8, "2 eV": 3.2, "3 eV": 5.3, "5 eV": 12}, "colour_CIELAB": {"L*": 62, "a*": -1, "b*": 2, "C*": 2}, "sunlight_absorbed_by_an_opaque_piece_percent": 71, "daylight_through_a_10_nm_film_percent": 55, "width_of_hyperbolic_range_eV": 0.0, "absorption_of_a_small_sphere_in_water_um2_per_um3": {"400 to 700 nm": 4.9, "700 to 1350 nm": 1.0}, "mean_interband_ε2_from_800_to_2500_nm": 0.49}, "structure": {"cell": {"a": 8.076, "c": 19.335}, "sites": [["Mg", "3a", 0, 0, 0], ["In", "3a", 0, 0, 0.2367], ["In", "9b", 0.1701, 0.8299, 0.4534], ["Ge", "3a", 0, 0, 0.6272], ["Se", "3a", 0, 0, 0.3763], ["Se", "3a", 0, 0, 0.866], ["Se", "9b", 0.1592, 0.8408, 0.7086], ["Se", "9b", 0.179, 0.821, 0.2022]], "relaxed_in": "r²SCAN+rVV10", "starting_structure": "a calculated one from the Alexandria database"}, "ground_state": {"method": "r²SCAN+rVV10", "program": "dft", "energy_above_hull_meV_per_atom": 54, "magnetic_order": "none"}, "notes_on_the_results": {"notes": ["In this method it is a semimetal, whose few free carriers depend on how the Fermi level is smeared. Their plasma energy comes out about 0.8 eV (0.8 across c and 0.9 along c), which is too rough to count as a value, and the plasmon gets none either.", "Up to 8 eV, the mean ε₂ of the transitions between bands has local peaks of 0.32 at 0.6 eV, 5.9 at 2.4 eV, 14 at 4.0 eV and 12 at 5.0 eV. It first reaches 1 at 1.33 eV.", "At 633 nm, depending on the polarisation, it reflects 31% across c and 27% along c, a contrast of 5 points by the unrounded values.", "Between 0.5 and 5 eV, a small sphere of it in water absorbs with its most prominent peak at 2.44 eV, where its cross-section for each volume is 7.6 μm² per μm³ and ε is 8.5 + 6.1i for the polarisation that absorbs most. By 5 eV that cross-section has risen further, to 35. The sphere's plasmon needs ε₁ near −3.5 and a small ε₂.", "From 5.43 eV to 5.52 eV, ε₁ is negative for one polarisation and positive for another. But to count as hyperbolic it has to be larger in size than ε₂ in both, and no such range is 0.05 eV wide. Within that stretch it comes nearest at 5.49 eV, where ε is −0.39 + 10i across c and 0.43 + 11i along c."]}, "run_times": {"this_property": ["r²SCAN+rVV10 single point with independent-particle optics (14 atoms, 6×6×6 k-mesh, 203 bands, k·p interpolation between the k-points): 67 s on 16 vCPUs (AMD EPYC)."]}}